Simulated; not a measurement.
{"formula": "Y12Co5Te", "space_group": "Immm", "property": "orbital make-up of the electronic states", "method": {"name": "r²SCAN, with Löwdin's projections of the states", "program": "our DFT code", "known_error": "In our tests on 61 crystals, our DFT code and VASP agreed within 0.05 eV on a centre and 1 point on a share nine times in ten, but another choice of orbitals often changes a share by 10 to 60% of itself, and typically moves a centre by 0.1 eV, or by 0.3 for an early metal's d and 0.7 for a metal's p."}, "notes": ["Our DFT code projects the states on free atoms' orbitals, made orthogonal by Löwdin's method, and our own script averages over energy, so counts and shares are approximate.", "A shell's centre is the mean energy of the middle 80% of its filled states, over all its element's atoms, and its marks are the means around their 10% and 90% points. Its count includes its share of the bonds, so a formally empty shell has one too.", "Energies are from the Fermi level, and states are counted down to −12 eV, or −17 for Y 4d, Te 5s and Te 5p. A shell may have gaps between its marks, so its centre is a mean and needn't be a level. Weight in a distant band can pull a mark far out, and the centre too.", "Densities of states are of both spins, and are converged to about 5%, except beside narrow peaks and in dips. Those at the Fermi level are averaged over about 0.1 eV, so beside a steep edge they take in its tail.", "The rest of the states lies in shells that aren't named, such as most elements' outer s, or in no orbital, as between the atoms. Most metals' empty p shells aren't projected on, so their neighbours' counts and shares take in part of that weight.", "The d shell of Y is wide enough to take in part of the neighbours' states, so its weight in the filled states and at the Fermi level can be too high.", "These states are calculated without spin–orbit coupling, which would split Te 5p.", "The remaining notes are on the crystal's structure and ground state.", "r²SCAN can give a metal moments that are too large, or that the real one lacks, and can choose the wrong order."], "caution": "The crystal's structure or ground state is in some doubt; see the notes after the results.", "structure": {"cell": {"a": 9.483, "b": 9.558, "c": 9.962}, "sites": [["Y", "8l", 0, 0.1988, 0.2111], ["Y", "8m", 0.3095, 0, 0.3098], ["Y", "8n", 0.2833, 0.1795, 0], ["Co", "2a", 0, 0, 0], ["Co", "4g", 0, 0.3824, 0], ["Co", "4j", 0.5, 0, 0.1084], ["Te", "2c", 0.5, 0.5, 0]], "relaxed_in": "r²SCAN", "starting_structure": "a calculated one from the Alexandria database"}, "values": {"filled_shells": {"Y 4d": {"electrons_per_atom": 2.1, "centre_eV": -1.53, "lower_mark_eV": -3.4, "upper_mark_eV": -0.4}, "Co 3d": {"electrons_per_atom": 7.9, "centre_eV": -1.91, "lower_mark_eV": -3.0, "upper_mark_eV": -0.8}, "Te 5s": {"electrons_per_atom": 1.7, "centre_eV": -12.55, "lower_mark_eV": -12.6, "upper_mark_eV": -11.6}, "Te 5p": {"electrons_per_atom": 4.6, "centre_eV": -4.37, "lower_mark_eV": -5.0, "upper_mark_eV": -2.4}}, "states_at_the_fermi_level_per_eV_per_atom": 0.53, "mean_states_per_eV_per_atom_in_ranges_from_the_fermi_level": {"−1.5 to 0 eV": 1.12, "−0.3 to 0 eV": 0.52, "0 to 0.3 eV": 0.61, "0 to 1.5 eV": 1.14}, "shares_at_the_fermi_level_percent": {"Y 4d": 60, "Co 3d": 22, "Te 5p": 1, "the rest": 17}, "states_at_the_fermi_level_per_eV_per_atom_of_its_element": {"Y 4d": 0.48, "Co 3d": 0.42, "Te 5s": 0.043, "Te 5p": 0.1}}, "ground_state": {"method": "r²SCAN", "program": "our DFT code", "energy_above_hull_meV_per_atom": 14, "magnetic_order": "ferrimagnetic", "kind_of_order_is_decided_in_this_method": false}, "notes_on_the_results": {"notes": ["Within 1.5 eV of the Fermi level the density of states, per eV and atom and averaged over about 0.1 eV, is highest (1.69) at −1.30 eV. It stays above half of that from −2.58 to −0.53 eV, which reaches beyond those 1.5 eV. Within 1.5 eV of the Fermi level it is lowest (0.52) at −0.20 eV.", "The remaining notes are on the crystal's structure and ground state.", "The magnetic order is undecided, since the lowest states are too close to rank with confidence."]}, "run_times": {"this_property": ["Our DFT code, r²SCAN single point with density of states (18 atoms, 6×6×6 k-mesh, 10×10×10 k-mesh for the density of states, spin-polarised): 4.7 min on 16 vCPUs (AMD EPYC)."]}}